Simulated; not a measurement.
{"formula": "BaGeS2", "space_group": "Pmc2_1", "property": "relaxed structure and formation energy", "method": {"name": "r²SCAN+rVV10", "program": "dft"}, "notes": ["A learned potential took the relaxation's first steps, and DFT finished it. No distortion of lower symmetry was looked for, except any that an order of spins or orbitals brings, so the crystal may be unstable against one.", "The hull is built from a list of measured and predicted phases of these elements, in the same method. Most of those were relaxed by a learned potential and then loosely by DFT, which in a few left the potential's cell as it was.", "A label such as S1 counts that element's sites, in the structure's order.", "The formation energy is relative to bcc Ba, diamond Ge and orthorhombic S₈.", "The gap in r²SCAN+rVV10 is typically 20 to 30% too narrow, by our tests."], "structure": {"cell": {"a": 4.142, "b": 4.409, "c": 11.375}, "sites": [["Ba", "2a", 0, 0.1956, 0], ["Ge", "2b", 0.5, 0.3881, 0.2334], ["S", "2a", 0, 0.2873, 0.7174], ["S", "2b", 0.5, 0.3089, 0.4294]], "relaxed_in": "r²SCAN+rVV10", "before_relaxation": {"source": "a calculated one from the Open Quantum Materials Database", "space_group": "Pmc2_1", "cell": {"a": 4.197, "b": 4.453, "c": 11.533}, "sites": [["Ba", "2a", 0, 0.1821, 0], ["Ge", "2b", 0.5, 0.4029, 0.2352], ["S", "2a", 0, 0.2753, 0.719], ["S", "2b", 0.5, 0.3255, 0.4321]]}}, "values": {"formation_energy_eV_per_atom": -1.401, "energy_above_hull_meV_per_atom": 119, "cohesive_energy_eV_per_atom": 4.51, "band_gap_eV": 1.2, "gap_is_direct": false, "least_direct_gap_eV": 1.31, "density_g_per_cm3": 4.38, "volume_Å3_per_atom": 25.97, "magnetic_order": "none", "dimensions_of_bonding": 3, "is_polar": true, "nearest_neighbours_Å": {"Ge–S": 2.26, "Ba–S": 3.12}, "neighbours": {"Ba": "7 S at 3.12 to 3.36 Å", "Ge": "3 S (1 at 2.26 and 2 at 2.52 Å) [GeS₃ trigonal pyramid]", "S1": "2 Ge at 2.52 Å (110° apart) and 3 Ba (1 at 3.24, 1 at 3.26 and 1 at 3.36 Å)", "S2": "1 Ge at 2.26 Å and 4 Ba (2 at 3.12 and 2 at 3.14 Å)"}, "shortest_distances_of_other_pairs_Å": {"Ba–Ge": 3.47}, "lowest_mixture_of_other_formulas": [{"formula": "Ba2GeS4", "space_group": "P2_1/m", "share_of_atoms": 0.875, "formation_energy_eV_per_atom": -1.738, "structure_is_by_analogy": true}, {"formula": "Ge", "share_of_atoms": 0.125}], "energy_above_that_mixture_meV_per_atom": 119}, "notes_on_the_results": {"notes": ["Through its 7 S, Ba shares faces with 2 Ba, edges with 2 Ba and 2 Ge, and corners with 8 Ba and 6 Ge. Through its 3 S, Ge shares edges with 2 Ba, and corners with 6 Ba and 2 Ge (Ge–S–Ge 110°).", "Another structure of this formula, one built by analogy with a form of BaSnS₂, in space group P2_1/c, lies 18 meV per atom below the crystal. That structure has a formation energy of −1.420 eV per atom and 26.8 Å³ per atom, and is listed with 16 atoms in its primitive cell. On its own mesh of k-points, that structure's gap is 2.3 eV in r²SCAN+rVV10.", "The Ba₂GeS₄ in the mixture lies 16 meV per atom below a measured form, which is in space group Pnma (COD 1538526).", "No moments survive from a start with parallel spins.", "The band gap is indirect, from a point near k = (0.11, 0.5, 0) to the zone-boundary point k = (0, 0.5, 0). At their nearest, the two edges' k-points lie 0.17 Å⁻¹ apart. The least direct gap lies at the zone-boundary point k = (0, 0.5, 0). Here k is in the reciprocal axes of the conventional cell."], "on_the_method": {"known_error": "On compounds with a large volume per atom in our tests, it missed measured formation enthalpies by 0.06 eV per atom and volumes by 1.7% on average. Its competing phases and elements may have used any of our builds. Put on one zero, their energies agreed within 0.13 meV per atom in nine of ten, but about one magnetic run in fifty ended in another state."}}, "run_times": {"relaxation_and_ground_state": ["The learned potential PET-MAD, first guess at the structure, which DFT may not use (8 atoms): 15 s on 4 vCPUs (Intel Xeon).", "r²SCAN+rVV10 single point, 2 runs (8 atoms): 14 s (50 k-points, spin-polarised) and 16 s (196 k-points) on 4 vCPUs (AMD EPYC).", "r²SCAN+rVV10 relaxation (8 atoms, 50 k-points, 7 steps): 16 s on 4 vCPUs (AMD EPYC).", "r²SCAN+rVV10 single point with band energies (8 atoms, 50 k-points, bands at 92 k-points): 7 s on 16 vCPUs (AMD EPYC).", "r²SCAN+rVV10 single point with band energies (8 atoms, 50 k-points, bands at 35 k-points): 13 s on 4 vCPUs (AMD EPYC).", "Together these used 6.8 vCPU-minutes."]}}